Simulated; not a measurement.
{"formula": "BiAuOS", "space_group": "P2_1", "property": "band gap", "method": {"name": "HSE06, without phonons or spin–orbit coupling, but for the values that name the coupling", "program": "dft", "known_error": "In our tests on 56 compounds of Tl, Pb or Bi, HSE06 without spin–orbit coupling missed the measured gap by 0.5 eV on average, and was usually too wide."}, "notes": ["The change that spin–orbit coupling makes to the gap is from HSE06 made self-consistent with it.", "In our tests on 16 gaps under 4 eV, HSE06 with the coupling was 0.2 eV narrower than measured on average, and it can be 1 eV narrower in an ionic crystal.", "Coordinates of k are in the reciprocal axes of the conventional cell."], "values": {"band_gap_eV": 1.98, "gap_type": "direct", "valence_top_at": "zone-boundary point k = (0, 0, 0.5)", "conduction_bottom_at": "zone-boundary point k = (0, 0, 0.5)", "least_direct_gap_eV": 1.98, "band_gap_with_spin_orbit_eV": 1.6, "gap_type_with_spin_orbit": "indirect, but nearly direct", "least_direct_gap_with_spin_orbit_eV": 1.61}, "structure": {"cell": {"a": 5.721, "b": 5.684, "c": 10.705, "beta": 98.58}, "sites": [["Bi", "2a", -0.0035, 0, 0.1239], ["Bi", "2a", 0.4664, 0.9982, 0.8902], ["Au", "2a", 0.144, 0.4377, 0.487], ["Au", "2a", 0.4064, 0.188, 0.3117], ["O", "2a", 0.2549, 0.2487, 0.9977], ["O", "2a", 0.2603, 0.7321, 0.9916], ["S", "2a", 0.0808, 0.4593, 0.2682], ["S", "2a", 0.3071, 0.4095, 0.6967]], "relaxed_in": "r²SCAN", "starting_structure": "a calculated one from the Open Quantum Materials Database"}, "ground_state": {"method": "r²SCAN", "program": "dft", "energy_above_hull_meV_per_atom": 83, "band_gap_eV": 1.49, "band_gap_with_spin_orbit_eV": 1.14, "magnetic_order": "none"}, "run_times": {"this_property": ["HSE06 single point with band energies, 2 runs (16 atoms): 21 s (12 k-points, bands at 3 k-points) and 51 s (48 k-points, bands at 5 k-points) on 16 vCPUs (AMD EPYC).", "HSE06+SOC single point with band energies (16 atoms, 12 k-points, bands at 3 k-points): 82 s on 32 vCPUs (AMD EPYC).", "Together these used 63 vCPU-minutes."]}}